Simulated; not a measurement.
{"formula": "Au2SnGe", "space_group": "R-3m", "property": "Bader charges", "method": {"name": "r²SCAN, with Bader's analysis of the density", "program": "our DFT code", "known_error": "In our tests on over 100 crystals, our DFT code's and VASP's mean charges of an element differed by 0.01 e in the median, and by about 0.3 e at most, in perchlorates, where our DFT code's match a calculation with all the electrons."}, "notes": ["A Bader charge is not an oxidation state: in a salt it's usually smaller, and in an alloy it also counts how the atoms share the space.", "Our own script averages the atoms' charges, and gives any maximum of the density on a bond between two like atoms of a non-metal or metalloid to those atoms.", "Electrons between the atoms, as in an electride, count as an atom's unless the density has a maximum there.", "The values leave out spin–orbit coupling."], "structure": {"cell": {"a": 3.977, "c": 18.498}, "sites": [["Au", "6c", 0, 0, 0.2416], ["Sn", "3a", 0, 0, 0], ["Ge", "3b", 0, 0, 0.5]], "relaxed_in": "r²SCAN", "starting_structure": "a calculated one from the Alexandria database"}, "values": {"mean_charges_e": {"Au": -0.64, "Sn": 0.8, "Ge": 0.48}, "mean_basin_volumes_Å3": {"Au": 23.9, "Sn": 20.3, "Ge": 16.3}}, "ground_state": {"method": "r²SCAN", "program": "our DFT code", "energy_above_hull_meV_per_atom": 96, "magnetic_order": "none"}, "notes_on_the_results": {"notes": ["The remaining notes are on the crystal's structure and ground state.", "The crystal's relaxation began in space group C2/m with 4 atoms in the primitive cell, and ended within 0.03 Å of the higher symmetry of space group R-3m."]}, "run_times": {"this_property": ["Our DFT code, r²SCAN single point with Bader charges (4 atoms, 2,601 k-points): 15 s on 16 vCPUs (AMD EPYC)."]}}